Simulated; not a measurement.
{"formula": "NiTiO3", "space_group": "P1", "property": "band gap", "method": {"name": "HSE06, without phonons or spin–orbit coupling", "program": "dft", "known_error": "In our tests on 44 magnetic insulators of 3d metals, HSE06 missed the measured gap, mostly an edge of absorption, by 0.7 eV on average, and was usually too wide."}, "notes": ["The least direct gap is taken within one spin.", "HSE06's band edges were sought on its k-mesh, at points where the ground state's bands lie at or near their edges, and where its own levels pointed to a narrower gap. So a place that symmetry doesn't fix is usually taken from those bands, and is only rough.", "Excitations within a partly filled d shell can absorb light far below this gap.", "Coordinates of k are in the reciprocal axes of the conventional cell.", "The remaining notes are on the crystal's structure and ground state.", "r²SCAN+U can choose the wrong magnetic order, or give one to a crystal that really has none."], "caution": "The crystal's structure or ground state is in some doubt; see the notes after the results.", "values": {"band_gap_eV": 2.81, "gap_type": "between opposite spins", "valence_top_at": "near k = (−0.21, 0.22, 0.46)", "conduction_bottom_at": "zone-boundary point k = (0.5, 0, −0.5)", "least_direct_gap_eV": 2.92, "least_direct_gap_at": "zone-boundary point k = (0.5, −0.5, 0)", "sizes_of_the_largest_moments_within_atomic_spheres_μB": {"Ni": 1.71}}, "measured": ["Measured on TiNiO3 (R-3): ordered moment 2.25 μB (powder, for Ni, neutron diffraction).", "Measured on NiTiO3 (ilmenite, R-3): ordered moment 2.25 μB (for Ni)."], "structure": {"cell": {"a": 5.041, "b": 5.443, "c": 25.07, "alpha": 93.48, "beta": 90.1, "gamma": 117.5}, "sites": [["Ni", "1a", 0, 0, 0], ["Ni", "1a", 0.0044, 1.002, 0.5001], ["Ni", "1a", 0.0103, 0.0092, 0.7517], ["Ni", "1a", 0.0697, 0.1331, 0.6164], ["Ni", "1a", 0.0649, 0.1305, 0.1172], ["Ni", "1a", 0.3291, 0.6603, 0.8363], ["Ni", "1a", 0.3347, 0.6657, 0.3337], ["Ni", "1a", 0.396, 0.7965, 0.951], ["Ni", "1a", 0.3996, 0.7969, 0.4507], ["Ni", "1a", 0.6666, 0.3324, 0.1672], ["Ni", "1a", 0.733, 0.4639, 0.2838], ["Ni", "1a", 0.7423, 0.4675, 0.7878], ["Ti", "1a", 0.0071, 0.0125, 0.249], ["Ti", "1a", 0.0521, 0.1137, 0.8657], ["Ti", "1a", 0.0591, 0.1141, 0.3675], ["Ti", "1a", 0.3393, 0.6795, 0.0826], ["Ti", "1a", 0.348, 0.6889, 0.5833], ["Ti", "1a", 0.3909, 0.781, 0.201], ["Ti", "1a", 0.4213, 0.8006, 0.7062], ["Ti", "1a", 0.6689, 0.3428, 0.9168], ["Ti", "1a", 0.6838, 0.344, 0.6707], ["Ti", "1a", 0.6753, 0.3446, 0.4153], ["Ti", "1a", 0.7239, 0.4518, 0.5331], ["Ti", "1a", 0.723, 0.4485, 0.0348], ["O", "1a", 0.002, 0.283, 0.3], ["O", "1a", 0.0654, 0.8432, 0.3203], ["O", "1a", 0.0712, 0.8417, 0.8195], ["O", "1a", 0.0762, 0.4875, 0.9034], ["O", "1a", 0.081, 0.4895, 0.4017], ["O", "1a", 0.1723, 0.7277, 0.521], ["O", "1a", 0.1699, 0.7292, 0.0214], ["O", "1a", 0.2282, 0.0704, 0.9309], ["O", "1a", 0.2314, 0.0698, 0.4311], ["O", "1a", 0.3216, 0.3128, 0.5501], ["O", "1a", 0.3176, 0.3087, 0.0514], ["O", "1a", 0.3341, 0.9499, 0.1335], ["O", "1a", 0.3445, 0.9644, 0.6299], ["O", "1a", 0.3974, 0.5102, 0.1538], ["O", "1a", 0.4128, 0.1562, 0.2352], ["O", "1a", 0.4224, 0.5147, 0.6527], ["O", "1a", 0.4447, 0.1663, 0.73], ["O", "1a", 0.506, 0.3958, 0.8546], ["O", "1a", 0.506, 0.3952, 0.3542], ["O", "1a", 0.5525, 0.723, 0.7647], ["O", "1a", 0.5635, 0.7366, 0.2648], ["O", "1a", 0.6513, 0.9717, 0.8849], ["O", "1a", 0.6539, 0.9751, 0.3845], ["O", "1a", 0.6702, 0.6168, 0.4662], ["O", "1a", 0.6662, 0.616, 0.9671], ["O", "1a", 0.7323, 0.1784, 0.4869], ["O", "1a", 0.7282, 0.1762, 0.9875], ["O", "1a", 0.7488, 0.8282, 0.5671], ["O", "1a", 0.7448, 0.8229, 0.0687], ["O", "1a", 0.8297, 0.0718, 0.6824], ["O", "1a", 0.8381, 0.062, 0.1877], ["O", "1a", 0.893, 0.41, 0.5999], ["O", "1a", 0.8955, 0.4033, 0.0983], ["O", "1a", 0.9869, 0.6321, 0.7106], ["O", "1a", 0.9858, 0.6418, 0.2179], ["O", "1a", 0.9995, 0.2941, 0.8026]], "relaxed_in": "r²SCAN+U (U = 2.4 eV on Ni and 1.4 eV on Ti)", "starting_structure": "a calculated one from the Materials Project"}, "ground_state": {"method": "r²SCAN+U", "program": "dft", "energy_above_hull_meV_per_atom": 15, "band_gap_eV": 1.88, "magnetic_order": "ferrimagnetic", "kind_of_order_is_decided_in_this_method": false}, "notes_on_the_results": {"notes": ["The valence top is in the majority spin, and the conduction bottom in the other.", "The remaining notes are on the crystal's structure and ground state.", "The crystal lies 15 meV per atom above another structure of this formula, a measured one (COD 9007389) in space group R-3.", "The magnetic order is undecided, since the lowest states are too close to rank with confidence."]}, "run_times": {"this_property": ["HSE06 single point with band energies (60 atoms, 12 k-points, bands at 7 k-points, spin-polarised): 3.0 min on 32 vCPUs (AMD EPYC)."]}}